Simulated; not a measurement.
{"formula": "Pd20Sb7", "space_group": "R-3", "property": "plasma frequency and Fermi velocity", "method": {"name": "r²SCAN", "program": "The DFT code and BoltzTraP2 26.3.1", "known_error": "In our tests on 28 metals, its plasma frequencies missed the measured ones by 13% in the median and were mostly too high, most of all in the magnets Fe and FeSn, at 1.7 and 2.6 times the measured."}, "notes": ["BoltzTraP2 interpolated the bands from 1722 irreducible k-points. The sums over the Fermi surface are at 300 K, without spin–orbit coupling. The plasma frequency is Drude's, unscreened. All electrons are taken to have one mean free path λ, which isn't calculated. Correlations that make electrons heavier are left out."], "values": {"plasma_frequency_eV": 2.93, "rms_fermi_velocity_1e5_m_per_s": 3.97, "resistivity_times_mean_free_path_1e-16_ohm_m2": 24.3, "lowest_plasma_frequency_eV": 2.51, "highest_plasma_frequency_eV": 3.12, "resistivity_times_mean_free_path_along_best_axis_1e-16_ohm_m2": 22.0, "resistivity_times_mean_free_path_along_worst_axis_1e-16_ohm_m2": 30.7}, "structure": {"cell": {"a": 11.825, "c": 11.097}, "sites": [["Pd", "6c", 0, 0, 0.3773], ["Pd", "18f", 0.0258, 0.2415, 0.4497], ["Pd", "18f", 0.0365, 0.1889, 0.1896], ["Pd", "18f", 0.0469, 0.2501, 0.9406], ["Sb", "3a", 0, 0, 0], ["Sb", "18f", 0.0397, 0.2311, 0.686]], "relaxed_in": "r²SCAN", "starting_structure": "a measured one from the Crystallography Open Database"}, "ground_state": {"method": "r²SCAN", "program": "dft", "energy_above_hull_meV_per_atom": 0, "magnetic_order": "none"}, "notes_on_the_results": {"notes": ["The plasma frequency is 3.12 eV in the ab plane and 2.51 along c, with a root mean square of 2.93. On their own k-mesh, these sums have 0.35 states per eV and atom at the Fermi level.", "The resistivity times λ is 22.0 × 10⁻¹⁶ Ω m² in the ab plane and 30.7 along c, with a harmonic mean of 24.3."]}, "run_times": {"this_property": ["r²SCAN single point with band energies, 13 runs (27 atoms, 5×5×5 k-mesh): from 24 s (bands at 32 k-points) to 2.3 min (bands at 431 k-points) on 16 vCPUs (AMD EPYC), summing to 18 min.", "BoltzTraP2, band interpolation and Boltzmann transport, 5 runs (27 atoms, 10 bands): from 2 s (32 irreducible k-points) to 15 s (1,722 irreducible k-points) on 4 vCPUs (Intel Xeon), summing to 26 s.", "Together these used 5.0 vCPU-hours."]}}